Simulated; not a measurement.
{"formula": "HgMn(SeO4)2", "space_group": "C2/m", "property": "refractive index and optical absorption", "method": {"name": "r²SCAN+U by independent particles, moved to HSE06's gap, without excitons, local fields, phonons or spin–orbit coupling", "program": "dft", "known_error": "We have no test on magnets, and in our tests on 54 other crystals with direct gaps over 1.2 eV, it missed the refractive index measured below the gap by 3% on average."}, "notes": ["In a magnet one shift for all transitions is crude, and those within an ion's own shell, which colour many such crystals, are missing. If p, d or f levels of Hg form a band edge, spin–orbit coupling mixes them, which can brighten a weak or forbidden transition, though not one that parity forbids, and can shrink the spread between polarisations.", "The onsets share the error of HSE06's gap. In our tests on eight chalcogenides of divalent manganese, HSE06 missed the measured gap by 0.3 eV on average, and was about 1 eV too narrow in the one oxide.", "The remaining notes are on the crystal's structure and ground state.", "In our tests on oxides of divalent Mn or Ni, the gap in r²SCAN with a U was mostly too narrow, by up to 1.8 eV.", "r²SCAN+U can choose the wrong magnetic order, or give one to a crystal that really has none."], "values": {"refractive_index_at_long_wavelengths": 1.87, "electronic_permittivity": 3.48, "refractive_index_at_589_nm": 1.92, "refractive_index_at_589_nm_by_polarisation": {"along b": 1.89, "at 20° from c": 1.92, "at 24° from a": 1.96}, "birefringence_at_long_wavelengths": 0.061, "birefringence_at_589_nm": 0.073, "abbe_number": null, "onset_of_direct_absorption_at_1_per_μm_eV": 2.86, "onset_above_band_gap_eV": 0.59, "onset_of_direct_absorption_at_10_per_μm_eV": 4.37, "direct_absorption_at_589_nm_per_μm": 0, "efficiency_of_an_ideal_solar_cell_0.5_μm_thick_by_direct_absorption_percent": 6.2}, "structure": {"cell": {"a": 8.493, "b": 5.676, "c": 7.247, "beta": 93.86}, "sites": [["Hg", "2a", 0, 0, 0], ["Mn", "2c", 0, 0, 0.5], ["Se", "4i", 0.3494, 0, 0.2673], ["O", "4i", 0.2379, 0, 0.4408], ["O", "4i", 0.2533, 0, 0.0601], ["O", "8j", 0.0369, 0.2623, 0.7229]], "relaxed_in": "r²SCAN+U (U = 1.7 eV on Mn)", "starting_structure": "a calculated one from the Alexandria database"}, "ground_state": {"method": "r²SCAN+U", "program": "dft", "energy_above_hull_meV_per_atom": 28, "magnetic_order": "antiferromagnetic"}, "notes_on_the_results": {"notes": ["Every transition is moved up by 1.00 eV, which makes the least direct gap 2.43 eV, as in HSE06. The band gap in HSE06 is 2.27 eV, and without phonons nothing is absorbed between the two.", "The transition across r²SCAN+U's least direct gap is forbidden or nearly so: its Kane energy 2|p|²/m is under 0.01 eV. The first transition at that point whose mean Kane energy is 1 eV or more lies 2.31 eV higher.", "Direct absorption that is under 1 per μm, but can still matter in a thick piece, begins at the least direct gap of 2.43 eV.", "Some polarisation reaches 1 per μm at 2.74 eV, and at 3.00 eV all of them do, a spread of 0.26 eV. The first polarisation lies at 49° from a and the last at 35° from c, 82° apart.", "Up to 9 eV, the mean ε₂, smoothed by 0.1 eV, has peaks of 0.80 at 4.1 eV and 2.8 at 7.7 eV.", "The mean index rises by 0.0615 from 656 to 486 nm, for an Abbe number of 15.0, which doesn't count, since the crystal absorbs at or near those wavelengths.", "The mean indices, the absorption, its onsets and the efficiency are from n and k averaged over the three principal polarisations, whose permittivities are the eigenvalues of the complex tensor. The electronic permittivity is the mean of those eigenvalues in the static limit, and so needn't be the mean index squared.", "Sunlight (AM1.5G) offers 9.4 mA/cm² above the band gap of 2.27 eV, of which a film 500 nm thick on a mirror, with no reflection at its front, absorbs 3.5 by direct transitions. With only the radiative loss of a perfect absorber with that gap, a film's efficiency would be 6.2%."]}, "run_times": {"this_property": ["HSE06 single point with band energies (24 atoms, 24 k-points, bands at 4 k-points, spin-polarised): 1.9 min on 16 vCPUs (Intel Xeon).", "r²SCAN+U single point with independent-particle optics (24 atoms, 128 k-points, 199 bands, k·p interpolation between the k-points, spin-polarised): 2.4 min on 16 vCPUs (Intel Xeon).", "r²SCAN+U single point with independent-particle optics (24 atoms, 128 k-points, 1 k-point for the optics, 42 empty bands, spin-polarised): 71 s on 16 vCPUs (Intel Xeon).", "Together these used 88 vCPU-minutes."]}}